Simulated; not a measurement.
{"formula": "BiCuPtS3", "space_group": "P2_12_12_1", "property": "point defect", "of": {"defect": "S vacancy", "site": ["S", "4a", 0.2392, 0.1266, 0.9109]}, "method": {"name": "DD-RSH-CAM supercell at one k-point, with the atoms held where r²SCAN left them after a search in PBEsol, and corrected for its size", "program": "VASP 6.6.1, with our DFT code for the band gap and the permittivities, and pydefect 0.10.1 for the correction", "known_error": "Seven anion vacancies' levels were 0.2 eV from measured ones on average."}, "notes": ["Only the nearest neighbours are listed, so longer bonds may be left out.", "The remaining notes are on the crystal's structure and ground state.", "The ground state's band edges weren't searched for again with spin–orbit coupling, so its gap with that may be too wide. The ground state's two gaps alone don't show whether spin–orbit coupling has inverted the bands.", "r²SCAN puts Cu's and Ag's filled d levels too high, so such a compound's gap is typically 0.6 to 1.1 eV too narrow, and can close.", "With spin–orbit coupling a gap in r²SCAN is usually too narrow, unless the bands are inverted, so it needn't be nearer the real one than the gap without."], "caution": "Some of these results are doubtful; see the notes after them.", "values": {"host_band_gap_eV": 1.34, "stable_charges": null, "transition_levels": [{"charges": "+2/0", "above_valence_band_eV": 0.23, "below_conduction_band_eV": 1.11}, {"charges": "0/-1", "above_valence_band_eV": null, "below_conduction_band_eV": null}, {"charges": "-1/-2", "above_valence_band_eV": null, "below_conduction_band_eV": null}]}, "structure": {"cell": {"a": 4.951, "b": 7.755, "c": 12.642}, "sites": [["Bi", "4a", 0.0901, 0.1191, 0.1307], ["Cu", "4a", 0.0226, 0.119, 0.4389], ["Pt", "4a", 0.0049, 0.6324, 0.7496], ["S", "4a", 0.2342, 0.6357, 0.9127], ["S", "4a", 0.2392, 0.1266, 0.9109], ["S", "4a", 0.2379, 0.3809, 0.704]], "relaxed_in": "r²SCAN", "starting_structure": "a calculated one from the Materials Project"}, "ground_state": {"method": "r²SCAN", "program": "our DFT code", "energy_above_hull_meV_per_atom": 0, "magnetic_order": "none"}, "notes_on_the_results": {"notes": ["Charges from +2 to −2 were calculated, in a supercell of 96 atoms whose images lie 12.6 Å apart. There, at one mean-value k-point, away from Γ, VASP relaxed 17 defect structures with PBEsol, and then, with r²SCAN, the best at each charge that the defect held. A relaxation stops, often at its first step in the second functional, once it is predicted to gain under 4 meV more in the first or 8 meV in the second, and that gain is counted. One that runs out of steps may have up to 50 meV left. The size correction (after Kumagai and Oba) uses a static permittivity of 26 to 30 by axis. Of three sites it is on the one that is lowest at a charge of +2, by 0.15 and 0.25 eV in PBEsol. Its other charges were started only there, and on another site its levels may differ.", "VASP then ran DD-RSH-CAM on five of the defect's structures and on the perfect cell, with the atoms held. Those are the states that were stable in r²SCAN or might become so, and the hybrid hasn't tested any other charge. The valence-band top is the perfect cell's highest level, moved by r²SCAN's step from its k-point to the true top, and the gap of 1.3 eV is DD-RSH-CAM's by our DFT code. These values leave out spin–orbit coupling, which narrows the ground state's gap by 0.21 eV. DD-RSH-CAM's share of exact exchange falls from 100% at short range to 6% at long range, which is the inverse of the crystal's electronic permittivity, and is half way between at 0.4 Å. Where a band edge is made of d levels whose shell isn't full, DD-RSH-CAM's gap can be far too wide: by 1 to 3 eV in the monoxides from MnO to NiO (Liu et al., 2020, J. Phys.: Condens. Matter 32, 015502). In our tests it is 0.7 eV too wide in TiO₂, whose shell is empty, and in LiCoO₂, whose cobalt has no moment, it is 6.5 eV where HSE06 gives 4.2. In our tests DD-RSH-CAM gives Cu₂O its measured gap, but makes those of CuCl, CuBr and CuI 0.5 to 0.8 eV too wide.", "A carrier is widely spread in the hybrid. In so small a cell its exchange with itself and the size correction then make its level too deep, so that isn't settled.", "As the Fermi level rises through the gap, the defect's charge seems to go from +2 to 0, then −1, then −2. (+2/0) lies 0.23 eV above the valence-band top and 1.11 eV below the conduction-band bottom. It takes more than one electron at once (negative U), and there the charge +1 lies 0.14 eV higher. (0/−1) isn't settled, and came out 1.22 eV above the valence-band top and 0.12 eV below the conduction-band bottom. (−1/−2) isn't settled, and came out 1.27 eV above the valence-band top and 0.07 eV below the conduction-band bottom.", "Counting from the valence-band top, the study from r²SCAN's energies, in HSE06's gap of 1.3 eV, has (0/−1) at 1.13 eV; (−1/−2) at 1.18 eV. That puts (0/−1) 0.15 eV and (−1/−2) 0.10 eV below HSE06's conduction-band bottom.", "At a charge of +2, its nearest Cu (at first 2.27 Å away) moves about 0.7 Å outwards, its nearest Pt (at first 2.36 Å away) moves about 0.15 Å outwards, and its nearest Bi (at first 2.68 Å away) moves about 0.3 Å outwards. At a charge of 0, its nearest Cu (at first 2.27 Å away) moves about 0.65 Å outwards, its nearest Pt (at first 2.36 Å away) moves by under 0.05 Å on average, and its nearest Bi (at first 2.68 Å away) moves about 0.85 Å inwards. At a charge of −1, with one unpaired electron and 57% of the atoms' spin on two Bi, one Pt and two S, one Bi atom nearby moves 1.2 Å towards the site, and then has 3 S at 2.66 to 3.15 Å and 1 Pt at 2.89 Å. At a charge of −2, one Bi atom nearby moves 1.5 Å towards the site, and then has 3 S at 2.71 to 3.28 Å, 1 Pt at 2.77 Å and 1 Bi at 3.29 Å.", "At a charge of −1 and −2 a carrier has a wide orbital, which in so small a cell gains up to 0.09 eV too much by exchange with itself, so it may be bound that much less.", "That near the valence-band top, and at so high a charge, (+2/0) may not lie in the gap at all, given the error of the correction for the cell's size. That near the conduction-band bottom, and at so high a charge, (−1/−2) may not lie in the gap at all, given the error of the correction for the cell's size.", "The study in r²SCAN has these doubts, which the hybrid hasn't tested. A separate search, for the crystal's doping limits, found this defect lower, with a formation energy at the valence-band top of 3.51 eV at a charge of −2, though perhaps on another site. So a stable charge or a level may be missing or wrong here."]}, "run_times": {"this_property": ["Our DFT code, r²SCAN DFPT permittivity and Born charges with their ground state (24 atoms, 96 k-points, 288-point k-mesh for the density and further k-points of its own for the field's response): 5.6 min on 16 vCPUs (AMD EPYC).", "Our DFT code, RPA@r²SCAN dielectric matrix at one q-point with its ground state (24 atoms, 2 k-points, 2,025 empty bands, 150 eV screening cutoff): 95 s on 16 vCPUs (AMD EPYC).", "Our DFT code, DD-RSH-CAM single point (24 atoms, 54 k-points): 5.8 min on 32 vCPUs (AMD EPYC).", "Our DFT code, DD-RSH-CAM's screened stand-in single point with band energies (24 atoms, 54 k-points, bands at 7 k-points): 8.5 min on 32 vCPUs (AMD EPYC).", "Our DFT code, r²SCAN single point (24 atoms, 24 k-points): 28 s on 4 vCPUs (AMD EPYC).", "Our DFT code, HSE06 single point with band energies (24 atoms, 54 k-points, bands at 7 k-points): 7.6 min on 32 vCPUs (AMD EPYC).", "Our DFT code, r²SCAN single point with band energies (24 atoms, 48 k-points, bands at 4 k-points): 53 s on 4 vCPUs (AMD EPYC).", "Our DFT code, r²SCAN DFPT Γ-point phonons, permittivity and Born charges with their ground state (24 atoms, 96 k-points, 288-point k-mesh for the density and further k-points of its own for the field's response): 14 min on 16 vCPUs (AMD EPYC).", "pydefect, finite-size charge corrections, 21 runs: 2 to 4 s each on 4 vCPUs, summing to 55 s.", "Its runs, timed or not, include those on the perfect crystal, and the semilocal search for the defect's structures."]}}